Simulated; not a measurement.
{"formula": "ScNi2In", "space_group": "Fm-3m", "property": "surface energy and work function", "of": {"face": "(1 1 1)", "terminations": ["half a plane of Ni, with In at 0.90 Å beneath it as cut", "half a plane of Ni, with Sc at 0.90 Å beneath it as cut"]}, "method": {"name": "r²SCAN on a slab", "program": "dft", "known_error": "In our r²SCAN tests, work functions were 0.2 eV too low on average and up to 0.7 (37 faces of 16 crystals), and five elements' mean surface energies within 21% of measurement; compounds' are untested."}, "notes": ["The slab has no spin, so any moment that Ni would take up at the face is left out.", "The surface stress is rough: in our test on one face of a metal, it went from 0.8 to 1.9 N/m with the mesh and the thickness.", "The cut leaves half of one plane on each side, and a face that ends in a whole plane can have very different values.", "The cut breaks 17.9 Ni–In (2.69 Å), 17.9 Ni–Ni (3.11 Å), 17.9 Sc–In (3.11 Å) and 17.9 Sc–Ni (2.69 Å) bonds per nm², for the two new faces together.", "The slab's two sides differ, so its energy and stress are their means, and any pair of numbers is in the order of the terminations.", "The slab is bare and stoichiometric. A learned potential (PET-OMat) chose its cut and starting positions, from which r²SCAN relaxed it, with its middle held. A reconstruction may have been missed, and no other thickness was tried."], "values": {"mean_surface_energy_J_per_m2": 1.74, "work_function_eV": [4.28, 3.58], "mean_tensile_surface_stress_averaged_over_directions_N_per_m": 1.9, "outer_atoms_move_out_from_slab_middle_A": [{"Ni": -0.46}, {"Ni": -0.33}]}, "structure": {"cell": {"a": 6.221}, "sites": [["Sc", "4a", 0, 0, 0], ["Ni", "8c", 0.25, 0.25, 0.25], ["In", "4b", 0.5, 0.5, 0.5]], "relaxed_in": "r²SCAN", "starting_structure": "a calculated one from the Materials Project", "slab": {"atoms": 32, "thickness_A": 14.4, "surface_cell": {"a": 4.4, "b": 7.62, "gamma": 90.0}}}, "ground_state": {"method": "r²SCAN", "program": "dft", "energy_above_hull_meV_per_atom": 7, "magnetic_order": "none"}, "notes_on_the_results": {"notes": ["Another cut of this face gives 1.68 J/m², as the mean of its two sides."]}, "run_times": {"this_property": ["The learned potential PET-OMat, first guess at the structure, which DFT may not use (4 atoms): 8 s on 4 vCPUs (AMD EPYC).", "The learned potential PET-OMat, screening and relaxations of candidate slabs, 3 runs (at most 112 atoms): from 22 s (1 face) to 76 s (8 faces) on 16 vCPUs, summing to 2.1 min.", "r²SCAN relaxation in a fixed cell, 5 runs (cell with vacuum): from 20 s (16 atoms, 81 k-points, 4 steps) to 69 s (32 atoms, 45 k-points, 5 steps) on 16 vCPUs (AMD EPYC), summing to 3.4 min.", "r²SCAN single point, 6 runs: from 31 s (4 atoms, 3,549 k-points) to 83 s (28 atoms, 117 k-points, cell with vacuum) on 4 vCPUs, summing to 4.9 min.", "r²SCAN single point, 4 runs: from 28 s (20 atoms, 169 k-points, cell with vacuum) to 95 s (32 atoms, 104 k-points, cell with vacuum) on 16 vCPUs (AMD EPYC), summing to 3.8 min.", "Together these used 2.8 vCPU-hours.", "These runs were for 5 cuts of its faces together."]}}